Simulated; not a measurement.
{"formula": "Ag2Cr3TaS8", "space_group": "Pmna", "property": "band gap", "method": {"name": "HSE06, without phonons or spin–orbit coupling, but for the values that name the coupling", "program": "dft", "known_error": "In our tests on 44 magnetic insulators of 3d metals, HSE06 missed the measured gap, mostly an edge of absorption, by 0.7 eV on average, and was usually too wide."}, "notes": ["Whether the gap is direct is judged in the zone of the magnetic cell, which is twice as large as the crystal's primitive cell and folds its bands.", "HSE06 can open a false gap in a magnetic chalcogenide, pnictide or intermetallic compound of V, Cr, Fe, Co or Ni that is really a metal, or make a real gap far too wide: in one of our tests three times the measured one.", "That is with the moments along c, and is only an estimate, since a magnet's band edges may be other states in the two methods.", "The remaining notes are on the crystal's structure and ground state.", "r²SCAN can choose the wrong magnetic order, or give one to a crystal that really has none."], "values": {"band_gap_eV": 0.94, "gap_type": "direct", "least_direct_gap_eV": 0.94, "band_gap_with_spin_orbit_eV": 0.93}, "structure": {"cell": {"a": 7.307, "b": 7.203, "c": 10.254}, "sites": [["Ag", "4h", 0, 0.2312, 0.373], ["Cr", "2a", 0, 0, 0], ["Cr", "4g", 0.25, 0.7431, 0.25], ["Ta", "2d", 0, 0.5, 0], ["S", "4h", 0, 0.0405, 0.7662], ["S", "4h", 0, 0.4838, 0.7615], ["S", "8i", 0.2269, 0.2488, 0.9874]], "relaxed_in": "r²SCAN", "starting_structure": "a calculated one from the Materials Project"}, "ground_state": {"method": "r²SCAN", "program": "dft", "energy_above_hull_meV_per_atom": 0, "band_gap_eV": 0.48, "band_gap_with_spin_orbit_eV": 0.47, "magnetic_order": "antiferromagnetic"}, "notes_on_the_results": {"notes": ["The gap with spin–orbit coupling is HSE06's, less the 0.01 eV that the coupling takes from the gap in r²SCAN on this structure.", "The remaining notes are on the crystal's structure and ground state.", "The crystal's relaxation began in space group P222_1 with 28 atoms in the primitive cell, and ended within 0.03 Å of the higher symmetry of space group Pmna."]}, "run_times": {"this_property": ["HSE06 single point with band energies (56 atoms, 4 k-points, bands at 6 k-points, spin-polarised): 4.5 min on 32 vCPUs (Intel Xeon).", "PBEsol+U single point (56 atoms, 4 k-points, spin-polarised): 37 s on 4 vCPUs (Intel Xeon).", "HSE06 single point (56 atoms, 4 k-points, spin-polarised): 1.9 min on 32 vCPUs (Intel Xeon).", "Together these used 3.4 vCPU-hours."]}}